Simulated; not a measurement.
{"formula": "SnGeP2", "space_group": "Ima2", "property": "orbital make-up of the electronic states", "method": {"name": "r²SCAN, with Löwdin's projections of the states", "program": "our DFT code", "known_error": "In our tests on 61 crystals, our DFT code and VASP agreed within 0.05 eV on a centre and 1 point on a share nine times in ten, but another choice of orbitals often changes a share by 10 to 60% of itself, and typically moves a centre by 0.1 eV, or by 0.3 for an early metal's d and 0.7 for a metal's p."}, "notes": ["Our DFT code projects the states on free atoms' orbitals, made orthogonal by Löwdin's method, and our own script averages over energy, so counts and shares are approximate.", "A shell's centre is the mean energy of the middle 80% of its filled states, over all its element's atoms, and its marks are the means around their 10% and 90% points. Its count includes its share of the bonds, so a formally empty shell has one too.", "Energies are from the Fermi level, and states are counted down to −17 eV. A shell may have gaps between its marks, so its centre is a mean and needn't be a level. Weight in a distant band can pull a mark far out, and the centre too.", "Densities of states are of both spins, and are converged to about 5%, except beside narrow peaks and in dips. Those at the Fermi level are averaged over about 0.1 eV, so beside a steep edge they take in its tail.", "The rest of the states lies in shells that aren't named, such as most elements' outer s, or in no orbital, as between the atoms.", "These states are calculated without spin–orbit coupling, which would split Sn 5p."], "structure": {"cell": {"a": 5.239, "b": 10.41, "c": 5.922}, "sites": [["Sn", "4b", 0.25, 0.1254, 0], ["Ge", "4b", 0.25, 0.6237, 0.0002], ["P", "4b", 0.25, 0.1182, 0.4361], ["P", "4b", 0.25, 0.6314, 0.4061]], "relaxed_in": "r²SCAN", "starting_structure": "a calculated one from the Alexandria database"}, "values": {"filled_shells": {"Sn 5s": {"electrons_per_atom": 1.5, "centre_eV": -7.33, "lower_mark_eV": -12.3, "upper_mark_eV": -1.8}, "Sn 5p": {"electrons_per_atom": 2.1, "centre_eV": null, "lower_mark_eV": null, "upper_mark_eV": -1.2}, "Ge 4s": {"electrons_per_atom": 1.6, "centre_eV": -8.26, "lower_mark_eV": -12.9, "upper_mark_eV": -1.9}, "Ge 4p": {"electrons_per_atom": 2.3, "centre_eV": null, "lower_mark_eV": null, "upper_mark_eV": -1.3}, "P 3p": {"electrons_per_atom": 3.6, "centre_eV": -3.82, "lower_mark_eV": -8.2, "upper_mark_eV": -1.3}}, "states_at_the_fermi_level_per_eV_per_atom": 0.24, "mean_states_per_eV_per_atom_in_ranges_from_the_fermi_level": {"−1.5 to 0 eV": 0.3, "−0.3 to 0 eV": 0.24, "0 to 0.3 eV": 0.25, "0 to 1.5 eV": 0.32}, "shares_at_the_fermi_level_percent": {"P 3p": 34, "Sn 5p": 17, "Ge 4p": 17, "Ge 4s": 11, "Sn 5s": 11, "the rest": 10}, "states_at_the_fermi_level_per_eV_per_atom_of_its_element": {"Sn 5s": 0.1, "Sn 5p": 0.16, "Ge 4s": 0.11, "Ge 4p": 0.16, "P 3p": 0.16}}, "ground_state": {"method": "r²SCAN", "program": "our DFT code", "energy_above_hull_meV_per_atom": 99, "magnetic_order": "none"}, "notes_on_the_results": {"notes": ["Part of Sn 5p lies far down, among the s bands, which pull its lower mark down to −12.0 eV, and can pull its centre too, which comes out at −4.99 eV, so neither is given as a value.", "Part of Ge 4p lies far down, among the s bands, which pull its lower mark down to −11.7 eV, and can pull its centre too, which comes out at −4.76 eV, so neither is given as a value.", "Within 1.5 eV of the Fermi level the density of states, per eV and atom and averaged over about 0.1 eV, is highest (0.49) at the lower end of that range. Within 1.5 eV of the Fermi level it is lowest (0.21) at +0.45 eV.", "The remaining notes are on the crystal's structure and ground state.", "The crystal's relaxation began in space group Pna2_1 with 16 atoms in the primitive cell, and ended within 0.03 Å of the higher symmetry of space group Ima2."]}, "run_times": {"this_property": ["Our DFT code, r²SCAN single point with density of states (8 atoms, 8×8×8 k-mesh, 14×14×14 k-mesh for the density of states): 31 s on 16 vCPUs (Intel Xeon)."]}}